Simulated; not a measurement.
{"film": "amorphous InGaZnO₄ of low density (5.53 g/cm³)", "defect": "an added O₂ molecule", "series": "O₂ molecules in amorphous InGaZnO₄ of low density (5.53 g/cm³), from site to site", "method": "Plane-wave PAW DFT in our DFT code, at the one k-point (¼, ¼, ¼) and at the film's own fixed lattice. r²SCAN found the structures, with the middle of a smooth cutoff at 330 eV in the searches and then at 540 eV. HSE06, DD-PBE0 and HISS are single points at those structures, at 510 eV. DD-PBE0 has 1/ε∞ = 0.292 of exact exchange, by the film's calculated ε∞, and HISS is a double range-separated hybrid. An even number of electrons was relaxed without spin, and then tested for a lower magnetic state in r²SCAN, but not in the hybrids. \"HSE06, relaxed\" is no single point, but has each structure converged again in HSE06. At each charge DFT relaxed starting structures about the site. Where a first round of those gave a form of the wanted sort, with an even number of electrons, a learned potential proposed more. The lowest form of that sort was taken, which needn't be the lowest in the cell. Where hops were searched, it then settled, step by step, into any lower minimum that it reaches with its charge kept, either over less than 0.2 eV or, if that minimum is no hop away, by a way no higher than its lowest hop. The film wasn't annealed about it. The two added O stay bonded: as a molecule at 0, a superoxide at −1 and a peroxide at −2. Unlike other even forms, the molecule was relaxed with spin, as a triplet, and has to keep at least 1.4 of its spin of 2 on its own atoms. Two separate added O may lie lower, and so may the charge −4, as two oxide ions. The first starts lay within about 3.5 Å of the chosen O, and were followed wherever they relaxed to. No dispersion correction was added, which would lower a molecule's energy in the film. Its turning and rattling are treated as harmonic vibrations, which is crude in a wide void. A formation energy has the Fermi level at the same method's conduction edge, counts O from ½O₂ at rest, and has Kumagai and Oba's correction for a charge's images. A level (q/q′) is the Fermi level at which those charges' lowest forms tie. Unless they say otherwise, levels are counted from the same method's conduction edge in the perfect cell, with its atoms at rest, so a positive one is in the band. The valence edge is that cell's highest filled level, and a level under it means that the holes would rather be in the band. Two charges' forms may lie at different places, and what is calculated from both then includes the energy of that move. The edges are from a 2×2×2 mesh through Γ. Electrons that spread over more than a quarter of the atoms are the band's, and give no value. Atoms' charges and spins, lengths and harmonic wavenumbers are r²SCAN's, the last with all but the defect's own atoms held. A free energy adds the ideal gases, those atoms' modes and an O₂'s spin states, less the chosen O's three modes for each O of the film that those atoms include or replace, and no other change in the film's vibrations or edges. To see whether the glass itself had relaxed, each of r²SCAN's forms was undone and relaxed, which can miss a gain. A form one hop away wasn't, and may include one. It's the end of a hop that was recorded, and others may end lower. In, Ga and Zn count as bonded to O, F or N within 2.65, 2.35 and 2.5 Å, and to Cl within 0.35 more. Two anions are bonded within 2.1 Å, or 2.3 with Cl. A metal's count of O leaves out an added O₂. Its bond to O is broken or made if it passes that length by 0.15 Å on both sides. Coordinates are in Å from the middle of the defect's anions, or from the O that has most of a lone hole, as are a form's distances to the chosen site and to other forms. The film's change leaves out any atom that is added or taken out, with its bonds.", "film's_making": "The film is modelled by 8 cubic, periodic and stoichiometric cells of 168 atoms, with no surface and no hydrogen of their own. A learned potential cooled each from a melt, at 10 K/ps from 1,900 to 700 K, in a swollen box that it then released, which left it less dense, with wider voids. r²SCAN relaxed the cells to zero pressure, though a cube keeps a shear stress of about 1 GPa, and aged them: it put a vacancy (neutral, and +2) or a proton at each O, or a hydride beside each metal atom, relaxed, undid that and relaxed again, and kept any form that was over 0.04 eV lower with no O–O or metal–metal bond. A wider search can still find lower ones. A sputtered or ALD film isn't made so, and its structure may differ.", "known_errors": "At 30 sites of ten such defects in three compositions, r²SCAN's search was repeated with up to twice the starts and other random shakes. Of their 55 forms, 51 kept their energy within 0.05 eV. The other four differed by 0.3 to 0.5 eV (20 to 35% of r²SCAN's mean gap), two each way, so a search can miss a lower form. In cells four times as large, relaxed again in r²SCAN at the lower cutoff and with no new search, 55 formation energies moved by 0.13 eV, and 39 levels by 0.12 (root mean squares; both about 9% of that gap). Those of charged added O, of two holes and of two trapped electrons moved by up to 0.5. At the same structures, 16 r²SCAN levels differed in VASP by 0.04 eV, and 47 formation energies by 0.08 (root mean squares; 3 and 6% of that gap). From each method's conduction edge, 27 two-electron levels of added O, and of N, F or Cl in an O's place, lay on average 0.60 eV higher in r²SCAN than in the RPA with G₀W₀'s edge, and 0.42 higher in HSE06 (20 and 14% of G₀W₀'s gap). DD-PBE0's and HISS's differed from the RPA's by 2 and 4% of it (root mean squares).", "lab_check": "No energy or level of this defect in an amorphous film was compared with a measurement, so those and their trends with composition are unchecked. We found no sound measured energy of a peroxide of In, Ga or Zn. In crystals, the enthalpies of making Li₂O₂, SrO₂ and BaO₂ from their metals' oxides and O₂ were compared with measured ones, at 298 K and with r²SCAN's harmonic modes. HSE06's were too high by 0.29 eV for each added O (a root mean square; 49% of their size), which misses our bar of 0.2 eV, DD-PBE0's by 49%, HISS's by 41% and r²SCAN's by 27%. HSE06's changes between metals were off by 17% of the measured changes, within our bar of 50%. HSE06's gap of amorphous InGaZnO₄ is 21% under measured ones, and DD-PBE0's and HISS's are 8 to 9% over.", "cell": {"atoms": "In24 Ga24 Zn24 O96", "side_Å": 13.14, "film's_density_g/cm³": 5.53}, "site": "cell 7, site 113, an O that was chosen beside its cell's widest void", "cell's_gap_eV": {"r²SCAN": 1.52, "HSE06": 2.67, "DD-PBE0": 3.78, "HISS": 3.57, "HSE06, relaxed": 2.71}, "calculated_static_permittivity_in_the_correction": 11.0, "charges": [{"charge": "0", "starting_structures": "28", "it_is": "a triplet O₂ molecule", "bonds": ["O–O at 1.212 Å"], "its_anions": [{"atom": "O", "its_metals_(and_how_many_O_each_has)": "none", "Bader_charge_e": -0.1, "spin": 0.87}, {"atom": "O", "its_metals_(and_how_many_O_each_has)": "none", "Bader_charge_e": 0.0, "spin": 0.98}], "from_the_chosen_site_Å": 2.27, "film's_change": {"furthest_move": "O by 0.32 Å"}, "atoms_within_3.5_Å_xyz": "O 0.17 0.48 -0.34; O -0.17 -0.48 0.34; O -1.14 -1.50 -1.66; O 1.74 0.35 2.09; O 2.67 -1.03 -0.69; O -0.54 1.98 2.12; In 1.35 2.37 1.30; Zn 0.00 0.19 3.03; In -2.23 2.00 0.67; O -1.21 2.95 -0.80; O -3.25 0.41 -0.63; In 2.75 -1.36 1.45; Ga -2.64 -0.66 -2.07; Ga 3.15 0.74 -1.16", "its_own_atoms'_wavenumbers_cm⁻¹": [1527, 234, 191, 143, 88, 58], "formation_energy_eV": {"r²SCAN": 0.24, "HSE06": 0.62, "DD-PBE0": 0.6, "HISS": 0.54, "HSE06, relaxed": 0.61}, "to_add_for_a_free_energy_eV": {"against": "0.2 bar of O₂", "100 °C": 0.6, "250 °C": 0.82}}, {"charge": "−1", "starting_structures": "14, of which 1 shared their charge with a band, or had another spin on the molecule", "it_is": "a superoxide ion", "bonds": ["O–O at 1.331 Å"], "its_anions": [{"atom": "O", "its_metals_(and_how_many_O_each_has)": "Ga at 2.29 Å (4 O)", "Bader_charge_e": -0.36, "spin": 0.53}, {"atom": "O", "its_metals_(and_how_many_O_each_has)": "Zn at 2.12 Å (4 O), In at 2.20 Å (4 O)", "Bader_charge_e": -0.47, "spin": 0.36}], "from_the_chosen_site_Å": 3.26, "film's_change": {"furthest_move": "O by 0.64 Å", "move_over_0.5_Å": "1 O", "bonds_broken": "1 Ga–O"}, "its_own_atoms'_wavenumbers_cm⁻¹": [1148, 461, 264, 232, 190, 165], "highest_filled_Kohn–Sham_level,_where_it's_over_the_valence_edge_and_lies_at_the_defect,_from_the_conduction_edge_eV": {"r²SCAN": -0.81, "HSE06": -2.06, "DD-PBE0": -3.2, "HISS": -3.1, "HSE06, relaxed": -1.92}, "formation_energy_eV": {"r²SCAN": -0.05, "HSE06": 0.11, "DD-PBE0": -0.41, "HISS": -0.53, "HSE06, relaxed": 0.08}, "of_which_the_images'_correction_in_r²SCAN_eV": 0.11, "to_add_for_a_free_energy_eV": {"against": "0.2 bar of O₂", "100 °C": 0.7}}, {"charge": "−2", "starting_structures": "49", "it_is": "a peroxide ion", "bonds": ["O–O at 1.483 Å"], "its_anions": [{"atom": "O", "its_metals_(and_how_many_O_each_has)": "Zn at 1.98 Å (4 O), Zn at 2.00 Å (4 O)", "Bader_charge_e": -0.69}, {"atom": "O", "its_metals_(and_how_many_O_each_has)": "Zn at 2.03 Å (3 O), In at 2.19 Å (4 O)", "Bader_charge_e": -0.7}], "from_the_chosen_site_Å": 3.12, "film's_change": {"furthest_move": "O by 2.08 Å", "move_over_0.5_Å": "10 O, 2 Ga, 2 Zn and 1 In", "bonds_broken": "1 In–O and 4 Zn–O", "bonds_made": "1 In–O, 2 Ga–O and 3 Zn–O"}, "its_own_atoms'_wavenumbers_cm⁻¹": [870, 524, 423, 334, 273, 178], "highest_filled_Kohn–Sham_level,_where_it's_over_the_valence_edge_and_lies_at_the_defect,_from_the_conduction_edge_eV": {"r²SCAN": -0.63, "HSE06": -1.84, "DD-PBE0": -2.99, "HSE06, relaxed": -1.73}, "formation_energy_eV": {"r²SCAN": -0.43, "HSE06": -0.33, "DD-PBE0": -1.22, "HISS": -1.03, "HSE06, relaxed": -0.41}, "of_which_the_images'_correction_in_r²SCAN_eV": 0.31, "to_add_for_a_free_energy_eV": {"against": "0.2 bar of O₂"}}], "between_the_charges'_forms_in_r²SCAN_Å": {"0 and −1": 5.2, "0 and −2": 3.0, "−1 and −2": 6.1}, "levels_from_the_conduction_edge_eV": {"(0/−2)": {"r²SCAN": -0.33, "HSE06": -0.47, "DD-PBE0": -0.91, "HISS": -0.78, "HSE06, relaxed": -0.51}, "(0/−1)": {"r²SCAN": -0.29, "HSE06": -0.51, "DD-PBE0": -1.0, "HISS": -1.07, "HSE06, relaxed": -0.53}, "(−1/−2)": {"r²SCAN": -0.38, "HSE06": -0.44, "DD-PBE0": -0.82, "HISS": -0.5, "HSE06, relaxed": -0.49}}, "correlation_energy_U,_the_second_electron's_level_less_the_first's_eV": {"r²SCAN": -0.1, "HSE06": 0.06, "DD-PBE0": 0.18, "HISS": 0.57, "HSE06, relaxed": 0.04}, "stablest_of_these_charges_at_the_conduction_edge,_before_any_hop": {"r²SCAN": "−2", "HSE06": "−2", "DD-PBE0": "−2", "HISS": "−2", "HSE06, relaxed": "−2"}, "those_methods_agree_on_it": true, "notes": ["At charge −2, the film doesn't go back once the defect is undone, but in r²SCAN stays 0.40 eV over where it began."], "note_on_the_runs": "A run of rough relaxations has up to four, with the time of all and the steps of the longest.", "run_times": ["rough r²SCAN relaxations of a search, in our DFT code, 8 runs (168 to 170 atoms): 57 to 3,793 s each on 8 vCPUs (AMD EPYC, Intel Xeon).", "rough r²SCAN relaxations of a search, in our DFT code, 32 runs (168 to 170 atoms): 72 to 2,543 s each on 4 vCPUs (AMD EPYC, Intel Xeon).", "relaxations with a learned potential, and not DFT, 2 runs (170 atoms): 7 to 10 s each on one shared H100.", "r²SCAN relaxation and single point, in our DFT code (170 atoms): 685 s on 16 vCPUs (AMD EPYC).", "single points in HSE06, DD-PBE0, HISS, with the search for lower states, in our DFT code, 3 runs (170 atoms): 58 to 317 s each on one H100.", "HSE06 relaxation and single point, in our DFT code, 3 runs (170 atoms): 23 to 120 s each on one H100.", "r²SCAN force constants by finite differences, in our DFT code, 4 runs (168 to 170 atoms): 221 to 2,917 s each on 8 vCPUs (AMD EPYC, Intel Xeon).", "r²SCAN relaxation and single point, in our DFT code, 5 runs (168 to 170 atoms): 162 to 975 s each on 8 vCPUs (AMD EPYC, Intel Xeon).", "the molecule O₂ in each method, in our DFT code (2 atoms): 229 s on 8 vCPUs (AMD EPYC).", "single points in HSE06, DD-PBE0, HISS, with the search for lower states, in our DFT code (168 atoms): 45 s on one H200.", "HSE06 relaxation and single point, in our DFT code (168 atoms): 27 s on one H200.", "single points in r²SCAN, HSE06, DD-PBE0, HISS, with the search for lower states, in our DFT code (168 atoms): 142 s on one H200.", "single points in HSE06, with the search for lower states, in our DFT code (168 atoms): 36 s on one H200."]}